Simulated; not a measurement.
{"formula": "FeIn2SbO7", "space_group": "Imma", "property": "magnetic ground state among collinear orders", "method": {"name": "r²SCAN+U (U = 2.5 eV on Fe)", "program": "dft", "known_error": "On oxides and halides with a U in our tests, it told rightly whether a magnet has a net moment or is an antiferromagnet in 158 of 184, missed measured ordered moments by 0.3 μB on average, and gave an order to 10 of 11 that really have none. Its competing phases and elements may have used any of our builds. Put on one zero, their energies agreed within 0.13 meV per atom in nine of ten, but about one magnetic run in fifty ended in another state."}, "notes": ["The moments are spins alone, and a site's is that within a sphere whose radius is about 0.4 of its atom's shortest bond.", "A label such as O4 counts that element's sites, in the structure's order.", "The values with spin–orbit coupling rest on a further run, with no atom moved and the spins started along c. All the others leave it out.", "In our tests on oxides, the gap in r²SCAN with a U missed measured ones by 0.5 eV on average, and was about as often too wide as too narrow."], "caution": "Some of these results are doubtful; see the notes after them.", "structure": {"cell": {"a": 7.099, "b": 7.174, "c": 10.047}, "sites": [["Fe", "4c", 0.25, 0.25, 0.25], ["In", "4a", 0, 0, 0], ["In", "4d", 0.25, 0.25, 0.75], ["Sb", "4b", 0, 0, 0.5], ["O", "4e", 0, 0.25, 0.1502], ["O", "4e", 0, 0.25, 0.576], ["O", "4e", 0, 0.25, 0.8678], ["O", "16j", 0.2051, 0.0322, 0.372]], "relaxed_in": "r²SCAN+U (U = 2.5 eV on Fe)", "starting_structure": "a calculated one from the Alexandria database"}, "values": {"magnetic_order": "antiferromagnetic", "kind_of_order_is_decided_in_this_method": true, "net_moment_μB_per_formula_unit": 0.0, "site_moments_μB": {"Fe": [4.02, -4.02], "O4": [0.07, -0.07]}, "with_spin_orbit": {"sizes_of_spin_moments_μB": {"Fe": 4.01}}, "without_it_on_the_same_k_points": {"sizes_of_spin_moments_μB": {"Fe": 4.02}}, "list_of_orders": [{"order": "the ground state's order (spins opposed in all of the Fe–Fe pairs at 3.56 Å, all at 6.17 Å and none at 7.16 Å)", "energy_meV_per_magnetic_atom": -32}, {"order": "spins opposed in all of the Fe–Fe pairs at 3.56 Å, half at 6.17 Å and all at 7.16 Å", "energy_meV_per_magnetic_atom": -29}, {"order": "spins opposed in all of the Fe–Fe pairs at 3.56 Å, none at 6.17 Å and none at 7.16 Å", "energy_meV_per_magnetic_atom": -28}, {"order": "spins opposed in half of the Fe–Fe pairs at 3.56 Å, half at 6.17 Å and all at 7.16 Å", "energy_meV_per_magnetic_atom": -16.7}, {"order": "parallel spins", "energy_meV_per_magnetic_atom": 0}]}, "ground_state": {"method": "r²SCAN+U", "program": "dft", "energy_above_hull_meV_per_atom": 84}, "notes_on_the_results": {"notes": ["By their coarse meshes of k-points, the list's energies can be several meV off.", "Spins are opposed in all of the Fe–Fe pairs at 3.55 Å. The spins form alternating (101) layers, 2.9 Å apart.", "This is the lowest state found from 11 collinear starts. The list's distances and energies, per Fe, are from rougher runs with fewer k-points, on the structure relaxed from parallel spins. With the two compared states relaxed and with the full k-points, this state lies 36 meV per Fe below parallel spins. The list leaves out further states, from −16.7 up."]}}